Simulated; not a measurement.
{"formula": "TaNbFe2B2", "space_group": "Amm2", "property": "relaxed structure and formation energy", "method": {"name": "r²SCAN", "program": "dft", "known_error": "On magnetic metals in our tests, it missed measured formation enthalpies by 0.08 eV per atom and volumes by 2% on average. Its competing phases and elements may have used any of our builds. Put on one zero, their energies agreed within 0.13 meV per atom in nine of ten, but about one magnetic run in fifty ended in another state."}, "notes": ["A learned potential took the relaxation's first steps, and DFT finished it. No distortion of lower symmetry was looked for, except any that an order of spins or orbitals brings, so the crystal may be unstable against one.", "The values with spin–orbit coupling rest on a further run, with no atom moved and the spins started along c. All the others leave it out.", "The hull is built from a list of measured and predicted phases of these elements, in the same method. Most of those were relaxed by a learned potential and then loosely by DFT, which in a few left the potential's cell as it was.", "In our tests the cohesive energies of 22 transition metals missed by 0.4 eV per atom on average, and a compound carries its elements' errors in proportion.", "The states at the Fermi level are averaged over about 0.1 eV.", "A label such as Fe1 counts that element's sites, in the structure's order.", "Our list of phases has no other structure of this formula, so none was compared.", "r²SCAN puts the magnetic metals Cr, Fe and Co too low in energy beside many of their compounds, so one that has been made can seem unstable, most of all where that element is among its competing phases. In our tests, the formation energies of CoSb, Co₂P, Zr₂Co, HfCo₂, FeGe, FeSi and Cr₃Si lay about 0.1 to 0.2 eV per atom above measured ones, but those of Pt's alloys with Cr or Fe (CrPt₃, FePt, FePt₃ and Fe₃Pt) lay about as far below.", "r²SCAN can give a metal moments that are too large, or that the real one lacks, and can choose the wrong order."], "values": {"formation_energy_eV_per_atom": -0.534, "energy_above_hull_meV_per_atom": 48, "cohesive_energy_eV_per_atom": 6.55, "band_gap_eV": 0.0, "states_at_fermi_level_per_eV_per_atom": 0.3, "unenhanced_sommerfeld_coefficient_mJ_per_K2_per_mol_of_atoms": 0.71, "density_g_per_cm3": 9.8, "volume_Å3_per_atom": 11.5, "magnetic_order": "ferromagnetic", "kind_of_order_is_decided_in_this_method": true, "net_moment_μB_per_formula_unit": 4.34, "formation_energy_with_spin_orbit_eV_per_atom": -0.535, "band_gap_with_spin_orbit_eV": 0.0, "states_at_fermi_level_with_spin_orbit_per_eV_per_atom": 0.31, "dimensions_of_bonding": 3, "is_polar": true, "nearest_neighbours_Å": {"B–B": 1.81, "Fe–B": 2.36, "Ta–B": 2.37, "Nb–B": 2.38}, "neighbours": {"Ta": "6 B (4 at 2.37 and 2 at 2.40 Å), 5 Fe (4 at 2.70 and 1 at 2.80 Å), 2 Nb at 3.03 Å and 4 Ta (2 at 3.07 and 2 at 3.22 Å)", "Nb": "6 B (4 at 2.38 and 2 at 2.41 Å), 5 Fe (4 at 2.72 and 1 at 2.82 Å), 2 Ta at 3.03 Å and 4 Nb (2 at 3.07 and 2 at 3.22 Å)", "Fe1": "1 B at 2.39 Å, 6 Fe (4 at 2.56 and 2 at 3.07 Å), 4 Nb at 2.72 Å and 1 Ta at 2.80 Å", "Fe2": "1 B at 2.36 Å, 4 Fe at 2.56 Å, 4 Ta at 2.70 Å and 1 Nb at 2.82 Å", "B1": "2 B at 1.81 Å (116° apart), 4 Nb at 2.38 Å, 1 Fe at 2.39 Å and 2 Ta at 2.40 Å", "B2": "2 B at 1.81 Å (116° apart), 1 Fe at 2.36 Å, 4 Ta at 2.37 Å and 2 Nb at 2.41 Å"}, "lowest_mixture_of_other_formulas": [{"formula": "Ta2FeB2", "space_group": "P4/mbm", "share_of_atoms": 0.417, "formation_energy_eV_per_atom": -0.717}, {"formula": "NbB", "space_group": "Cmcm", "share_of_atoms": 0.333, "formation_energy_eV_per_atom": -0.851, "structure_is_from": "the Materials Project"}, {"formula": "Fe", "share_of_atoms": 0.25}], "energy_above_that_mixture_meV_per_atom": 48}, "structure": {"cell": {"a": 3.07, "b": 3.224, "c": 13.941}, "sites": [["Ta", "2a", 0, 0, 0], ["Nb", "2b", 0.5, 0, 0.1874], ["Fe", "2a", 0, 0, 0.7993], ["Fe", "2b", 0.5, 0, 0.3899], ["B", "2a", 0, 0, 0.6278], ["B", "2b", 0.5, 0, 0.5589]], "relaxed_in": "r²SCAN", "before_relaxation": {"source": "a calculated one from the Open Quantum Materials Database", "space_group": "Amm2", "cell": {"a": 3.083, "b": 3.232, "c": 13.89}, "sites": [["Ta", "2a", 0, 0, 0], ["Nb", "2b", 0.5, 0, 0.1895], ["Fe", "2a", 0, 0, 0.8003], ["Fe", "2b", 0.5, 0, 0.3908], ["B", "2a", 0, 0, 0.6291], ["B", "2b", 0.5, 0, 0.5597]]}}, "notes_on_the_results": {"notes": ["The formation energy is relative to bcc Ta, bcc Nb, ferromagnetic bcc Fe and α-rhombohedral B."]}, "run_times": {"relaxation_and_ground_state": ["The learned potential PET-OMat, first guess at the structure, which DFT may not use (6 atoms): 11 s on 4 vCPUs (AMD EPYC).", "r²SCAN single point, 11 runs: from 8 s (6 atoms, 128 k-points, spin-polarised) to 44 s (6 atoms, 1,200 k-points, spin-polarised) on 4 vCPUs (Intel Xeon), summing to 3.5 min.", "r²SCAN single point, 8 runs (spin-polarised): from 11 s (12 atoms, 280 k-points, light settings) to 25 s (12 atoms, 288 k-points, light settings) on 16 vCPUs (Intel Xeon), summing to 2.4 min.", "r²SCAN relaxation, 3 runs (spin-polarised): from 16 s (6 atoms, 540 k-points, 7 steps) to 54 s (12 atoms, 624 k-points, 5 steps) on 16 vCPUs (Intel Xeon), summing to 92 s.", "r²SCAN single point with band energies (6 atoms, 1,200 k-points, bands at 529 k-points, spin-polarised): 21 s on 16 vCPUs (Intel Xeon).", "r²SCAN single point with density of states (6 atoms, 324 k-points, 2,592-point k-mesh for the density of states, spin-polarised): 11 s on 16 vCPUs (Intel Xeon).", "r²SCAN+SOC single point with density of states (6 atoms, 324 k-points, 2,592-point k-mesh for the density of states): 35 s on 16 vCPUs (Intel Xeon).", "Together these used 95 vCPU-minutes."]}}